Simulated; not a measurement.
{"formula": "PdAuSe4", "space_group": "C2/m", "property": "orbital make-up of the electronic states", "method": {"name": "r²SCAN, with Löwdin's projections of the states", "program": "our DFT code", "known_error": "In our tests on 61 crystals, our DFT code and VASP agreed within 0.05 eV on a centre and 1 point on a share nine times in ten, but another choice of orbitals often changes a share by 10 to 60% of itself, and typically moves a centre by 0.1 eV, or by 0.3 for an early metal's d and 0.7 for a metal's p."}, "notes": ["Our DFT code projects the states on free atoms' orbitals, made orthogonal by Löwdin's method, and our own script averages over energy, so counts and shares are approximate.", "A shell's centre is the mean energy of the middle 80% of its filled states, over all its element's atoms, and its marks are the means around their 10% and 90% points. Its count includes its share of the bonds, so a formally empty shell has one too.", "Energies are from the Fermi level, and states are counted down to −12 eV, or −17 for Se 4p. A shell may have gaps between its marks, so its centre is a mean and needn't be a level. Weight in a distant band can pull a mark far out, and the centre too.", "Densities of states are of both spins, and are converged to about 5%, except beside narrow peaks and in dips. Those at the Fermi level are averaged over about 0.1 eV, so beside a steep edge they take in its tail.", "The rest of the states lies in shells that aren't named, such as most elements' outer s, or in no orbital, as between the atoms. Most metals' empty p shells aren't projected on, so their neighbours' counts and shares take in part of that weight.", "These states are calculated without spin–orbit coupling, which would split Au 5d and Se 4p."], "caution": "The crystal's structure or ground state is in some doubt; see the notes after the results.", "values": {"filled_shells": {"Pd 4d": {"electrons_per_atom": 8.8, "centre_eV": -3.98, "lower_mark_eV": -5.7, "upper_mark_eV": -2.2}, "Au 5d": {"electrons_per_atom": 9.3, "centre_eV": -4.86, "lower_mark_eV": -6.3, "upper_mark_eV": -2.9}, "Se 4p": {"electrons_per_atom": 4.3, "centre_eV": -3.69, "lower_mark_eV": -6.4, "upper_mark_eV": -1.1}}, "states_at_the_fermi_level_per_eV_per_atom": 0.35, "mean_states_per_eV_per_atom_in_ranges_from_the_fermi_level": {"−1.5 to 0 eV": 0.39, "−0.3 to 0 eV": 0.3, "0 to 0.3 eV": 0.47, "0 to 1.5 eV": 0.63}, "shares_at_the_fermi_level_percent": {"Se 4p": 71, "Pd 4d": 14, "Au 5d": 7, "the rest": 7}, "states_at_the_fermi_level_per_eV_per_atom_of_its_element": {"Pd 4d": 0.29, "Au 5d": 0.15, "Se 4p": 0.37}}, "structure": {"cell": {"a": 11.923, "b": 3.801, "c": 6.709, "beta": 124.31}, "sites": [["Pd", "2a", 0, 0, 0], ["Au", "2d", 0, 0.5, 0.5], ["Se", "4i", 0.1526, 0, 0.8489], ["Se", "4i", 0.3754, 0, 0.7019]], "relaxed_in": "r²SCAN", "starting_structure": "a calculated one from the Alexandria database"}, "ground_state": {"method": "r²SCAN", "program": "our DFT code", "energy_above_hull_meV_per_atom": 70, "magnetic_order": "none"}, "notes_on_the_results": {"notes": ["Within 1.5 eV of the Fermi level the density of states, per eV and atom and averaged over about 0.1 eV, is highest (0.79) at +1.20 eV. Within 1.5 eV of the Fermi level it is lowest (0.29) at −0.15 eV.", "The remaining notes are on the crystal's structure and ground state.", "Another structure of this formula, one built by analogy with a form of PdAuTe₄, in space group P2/m, lies 66 meV per atom below the crystal."]}, "run_times": {"this_property": ["Our DFT code, r²SCAN single point with density of states (6 atoms, 11×11×11 k-mesh, 20×20×20 k-mesh for the density of states): 93 s on 16 vCPUs (Intel Xeon)."]}}